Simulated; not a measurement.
{"formula": "Ca2Au3In5", "space_group": "Cmc2_1", "property": "Bader charges", "method": {"name": "r²SCAN, with Bader's analysis of the density", "program": "our DFT code", "known_error": "In our tests on over 100 crystals, our DFT code's and VASP's mean charges of an element differed by 0.01 e in the median, and by about 0.3 e at most, in perchlorates, where our DFT code's match a calculation with all the electrons."}, "notes": ["Sites are numbered by element in the order of the structure's list, and are given only where an element's atoms differ by 0.05 e or more.", "A Bader charge is not an oxidation state: in a salt it's usually smaller, and in an alloy it also counts how the atoms share the space.", "Our own script averages the atoms' charges, and gives any maximum of the density on a bond between two like atoms of a non-metal or metalloid to those atoms.", "Electrons between the atoms, as in an electride, count as an atom's unless the density has a maximum there.", "The values leave out spin–orbit coupling."], "structure": {"cell": {"a": 4.584, "b": 27.099, "c": 7.482}, "sites": [["Ca", "4a", 0, 0.0202, 0], ["Ca", "4a", 0, 0.3235, 0.0708], ["Au", "4a", 0, 0.11, 0.7533], ["Au", "4a", 0, 0.2735, 0.574], ["Au", "4a", 0, 0.4553, 0.7853], ["In", "4a", 0, 0.0997, 0.3652], ["In", "4a", 0, 0.2063, 0.2779], ["In", "4a", 0, 0.2074, 0.867], ["In", "4a", 0, 0.3781, 0.5186], ["In", "4a", 0, 0.4464, 0.1705]], "relaxed_in": "r²SCAN", "starting_structure": "a calculated one from the Alexandria database"}, "values": {"mean_charges_e": {"Ca": 1.41, "Au": -1.3, "In": 0.22}, "charges_of_unlike_sites_e": {"Au1": -1.31, "Au2": -1.25, "Au3": -1.34, "In1": 0.12, "In2": 0.12, "In3": 0.31, "In4": 0.36, "In5": 0.18}, "mean_basin_volumes_Å3": {"Ca": 14.5, "Au": 28.6, "In": 23.5}}, "ground_state": {"method": "r²SCAN", "program": "our DFT code", "energy_above_hull_meV_per_atom": 0, "magnetic_order": "none"}, "run_times": {"this_property": ["Our DFT code, r²SCAN single point with Bader charges (20 atoms, 288 k-points): 58 s on 16 vCPUs (AMD EPYC)."]}}